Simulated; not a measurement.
{"formula": "Zr8Ni3Au", "space_group": "C222", "property": "relaxed structure and formation energy", "method": {"name": "r²SCAN", "program": "our DFT code", "known_error": "On alloys and other crystals with few anions or none in our tests, it missed measured formation enthalpies by 0.05 eV per atom and volumes by 1.5% on average. Its competing phases and elements may have used any of our builds. Put on one zero, their energies agreed within 0.13 meV per atom in nine of ten, but about one magnetic run in fifty ended in another state."}, "notes": ["A learned potential took the relaxation's first steps, and DFT finished it. No distortion of lower symmetry was looked for, except any that an order of spins or orbitals brings, so the crystal may be unstable against one.", "The values with spin–orbit coupling rest on a further run, with no atom moved. All the others leave it out. In our tests on six compounds, our DFT code and VASP differed by 0.01 eV per atom on average in the coupling's effect on the formation energy.", "The hull is built from a list of measured and predicted phases of these elements, in the same method. Most of those were relaxed by a learned potential and then loosely by DFT, which in a few left the potential's cell as it was.", "In our tests the cohesive energies of 22 transition metals missed by 0.4 eV per atom on average, and a compound carries its elements' errors in proportion.", "The states at the Fermi level are averaged over about 0.1 eV.", "A label such as Zr1 counts that element's sites, in the structure's order.", "The formation energy is relative to ω-Zr (lower in r²SCAN than its usual form), ferromagnetic fcc Ni and fcc Au.", "Our list of phases has no other structure of this formula, so none was compared."], "structure": {"cell": {"a": 5.265, "b": 9.316, "c": 9.319}, "sites": [["Zr", "4k", 0.25, 0.25, 0.5966], ["Zr", "4k", 0.25, 0.25, 0.9162], ["Zr", "8l", 0.2442, 0.4117, 0.2394], ["Ni", "2a", 0, 0, 0], ["Ni", "2b", 0, 0.5, 0], ["Ni", "2c", 0.5, 0, 0.5], ["Au", "2d", 0, 0, 0.5]], "relaxed_in": "r²SCAN", "before_relaxation": {"source": "a calculated one, made by putting other elements into a structure from the Materials Project or the Crystallography Open Database and relaxing it with the learned potential PET-OMat", "space_group": "C222", "cell": {"a": 5.199, "b": 9.464, "c": 9.332}, "sites": [["Zr", "4k", 0.25, 0.25, 0.5961], ["Zr", "4k", 0.25, 0.25, 0.9141], ["Zr", "8l", 0.2425, 0.4084, 0.2395], ["Ni", "2a", 0, 0, 0], ["Ni", "2b", 0, 0.5, 0], ["Ni", "2c", 0.5, 0, 0.5], ["Au", "2d", 0, 0, 0.5]]}}, "values": {"formation_energy_eV_per_atom": -0.326, "energy_above_hull_meV_per_atom": 28, "cohesive_energy_eV_per_atom": 5.57, "band_gap_eV": 0.0, "states_at_fermi_level_per_eV_per_atom": 0.92, "unenhanced_sommerfeld_coefficient_mJ_per_K2_per_mol_of_atoms": 2.17, "density_g_per_cm3": 8.01, "volume_Å3_per_atom": 19.04, "magnetic_order": "none", "formation_energy_with_spin_orbit_eV_per_atom": -0.339, "band_gap_with_spin_orbit_eV": 0.0, "states_at_fermi_level_with_spin_orbit_per_eV_per_atom": 0.93, "dimensions_of_bonding": 3, "is_polar": false, "nearest_neighbours_Å": {"Ni–Au": 2.63, "Ni–Ni": 2.63, "Zr–Ni": 2.7}, "neighbours": {"Zr1": "2 Ni at 2.82 Å, 2 Au at 2.82 Å and 11 Zr at 2.98 to 3.65 Å", "Zr2": "4 Ni at 2.79 Å and 11 Zr at 2.98 to 3.47 Å", "Zr3": "3 Ni (1 at 2.70, 1 at 2.73 and 1 at 2.87 Å), 1 Au at 2.90 Å and 11 Zr at 3.01 to 3.65 Å", "Ni1 and Ni2": "2 Ni at 2.63 Å and 8 Zr at 2.70 to 2.79 Å", "Ni3": "2 Au at 2.63 Å and 8 Zr (4 at 2.82 and 4 at 2.87 Å)", "Au": "2 Ni at 2.63 Å and 8 Zr (4 at 2.82 and 4 at 2.90 Å)"}, "lowest_mixture_of_other_formulas": [{"formula": "Zr2Ni", "space_group": "I4/mcm", "share_of_atoms": 0.5, "formation_energy_eV_per_atom": -0.305, "structure_is_from": "the Materials Project"}, {"formula": "Zr3Au", "space_group": "Pm-3n", "share_of_atoms": 0.333, "formation_energy_eV_per_atom": -0.375, "structure_is_from": "the Materials Project"}, {"formula": "ZrNi", "space_group": "Cmcm", "share_of_atoms": 0.167, "formation_energy_eV_per_atom": -0.456, "structure_is_from": "the Materials Project"}], "energy_above_that_mixture_meV_per_atom": 28}, "notes_on_the_results": {"notes": ["No lower state came from starting with parallel or opposed spins."]}, "run_times": {"relaxation_and_ground_state": ["The learned potential PET-OMat, first guess at the structure, which DFT may not use (12 atoms): 11 s on 4 vCPUs (AMD EPYC).", "Our DFT code, r²SCAN single point, 16 runs (12 atoms): from 24 s (180 k-points, light settings) to 63 s (180 k-points, spin-polarised, light settings) on 4 vCPUs (AMD EPYC), summing to 14 min.", "Our DFT code, r²SCAN single point, 6 runs (spin-polarised, light settings): from 21 s (12 atoms, 180 k-points) to 38 s (24 atoms, 80 k-points) on 16 vCPUs (AMD EPYC), summing to 2.8 min.", "Our DFT code, r²SCAN relaxation (12 atoms, 180 k-points, 7 steps): 30 s on 16 vCPUs (AMD EPYC).", "Our DFT code, r²SCAN single point with band energies (12 atoms, 180 k-points, bands at 210 k-points): 36 s on 16 vCPUs (AMD EPYC).", "Our DFT code, r²SCAN single point with density of states (12 atoms, 108 k-points, 864-point k-mesh for the density of states): 21 s on 16 vCPUs (AMD EPYC).", "Our DFT code, r²SCAN+SOC single point with density of states (12 atoms, 108 k-points, 864-point k-mesh for the density of states): 54 s on 16 vCPUs (AMD EPYC).", "Together these used 2.3 vCPU-hours."]}}